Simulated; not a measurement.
{"material": "amorphous Ti₀.₉Zr₀.₁O₂ on 4H-SiC", "family": "amorphous insulators on GaN and silicon carbide", "design": {"channel": "4H-SiC", "host": "Ti", "guest": "Zr", "share": 0.1, "nitrogen": 0}, "what": "one cell of amorphous Ti₀.₉Zr₀.₁O₂", "formula": "Ti31Zr3O68", "method": "Quenched from the melt with the learned potential PET-MAD, which also gave the vibrations, and relaxed with its cell in r²SCAN (our DFT code). The gap with vibrations is from one snapshot, so its difference from the gap at rest is noisy. A gap is at Γ. It passes over one filled level for every 20 anions, and up to as many empty ones that are spread over fewer than ten atoms. Our DFT code is version 0.2.0, and VASP is version 6.6.1, in our patched build r10. PET-MAD gives forces in two ways, as the gradient of its energy and by a quicker direct prediction, which needn't agree with it. This cell was quenched with the gradient, and the glasses in the method's own check against measurements with the direct forces. The optical permittivity is from r²SCAN in VASP.", "check_against_measurements": {"summary": "Barriers for holes were compared with 18 photoemission values from three groups, mostly of simple oxides on GaN. A change of insulator within one group's values was 0.63 eV off, against 1.03 eV for predicting no change, but among the metal oxides alone it was hardly better than predicting no change. Barriers for electrons failed the same check (1.6 eV off, no better than no change), and oxynitrides, the interface's own dipole and the other properties are unchecked.", "properties": {"barrier for holes": {"bar": "missed, with an error in a change of 0.63 eV, where 0.5 was allowed and predicting no change gives 1.03", "least_change_taken_as_resolved": "0.65 eV"}}, "failed": {"barrier for electrons": "an error in a change of 1.63 eV, against a bar of 0.50 and 1.60 for predicting no change"}}, "known_limit": "Against 12 measured cases on GaN and SiC, ten of this method's conduction edges were within about 0.8 eV, as often high as low. MgO's was about 3 eV too low, and that of an oxide of Al and Ti 1.5 eV too high. So a change in the barrier for electrons between insulators was no better than predicting none.", "caveats": ["By our own rule, a cell is partly crystallised if its cations' strongest Bragg peak is over half a perfect crystal's. Glassy ones have 0.15 to 0.4 of it, and some lie between.", "The hybrid's gaps of these glasses can miss those of real films by about 2 eV either way. Silica's is 9.9 eV against a measured 8.9 (Afanas'ev and Stesmans, 2000), and MgO's barriers on GaN are 2.3 eV for holes and 0.1 for electrons, against a measured 1.2 and 2.8 (Supardan and colleagues, 2019)."], "quench_ps": 14.4, "partly_crystallised": false, "density_g_cm3": 3.285, "optical_permittivity_zz": 4.476, "gap_ev": {"r2scan": 3.469, "hse06": 4.658, "dielectric_dependent_pbe0": 5.169, "dielectric_dependent_pbe0_with_vibrations": 4.969}, "cations": {"Ti": {"anions_around": 5.226, "median_bond_angstrom": 1.91}, "Zr": {"anions_around": 6.667, "median_bond_angstrom": 2.135}}, "largest_force_left_ev_angstrom": 0.052, "structure_from_learned_potential": {"lattice_angstrom": [[11.315, 0.0, 0.0], [0.0, 11.315, 0.0], [0.0, 0.0, 11.315]], "sites_fractional": [["O", 0.6961, 0.2572, 0.1494], ["Ti", 0.8898, 0.3005, 0.7588], ["Ti", 0.3999, 0.1757, 0.7115], ["O", 0.541, 0.902, 0.4323], ["Ti", 0.6408, 0.6492, 0.2532], ["O", 0.1048, 0.7653, 0.3493], ["O", 0.8157, 0.5158, 0.9374], ["Ti", 0.6107, 0.4385, 0.4159], ["O", 0.2658, 0.2376, 0.6128], ["O", 0.9057, 0.4588, 0.7169], ["Ti", 0.7108, 0.9216, 0.3541], ["O", 0.5002, 0.7255, 0.9417], ["O", 0.5847, 0.5582, 0.7966], ["O", 0.1165, 0.8139, 0.7891], ["O", 0.3392, 0.8311, 0.7695], ["Ti", 0.7657, 0.8836, 0.846], ["O", 0.0985, 0.5595, 0.7595], ["O", 0.1068, 0.3097, 0.2133], ["Ti", 0.9863, 0.063, 0.3637], ["O", 0.2498, 0.1186, 0.0972], ["O", 0.2568, 0.3862, 0.3837], ["Ti", 0.9882, 0.8155, 0.2581], ["O", 0.6847, 0.2987, 0.3881], ["O", 0.17, 0.0219, 0.6719], ["O", 0.0908, 0.4129, 0.5341], ["O", 0.9696, 0.0465, 0.5364], ["O", 0.0966, 0.1861, 0.4292], ["O", 0.3231, 0.9125, 0.2745], ["O", 0.674, 0.998, 0.9461], ["O", 0.5229, 0.1423, 0.0861], ["Ti", 0.4755, 0.7066, 0.7846], ["Ti", 0.839, 0.0067, 0.6277], ["Ti", 0.6732, 0.0927, 0.0838], ["O", 0.7066, 0.7664, 0.3393], ["O", 0.5258, 0.5839, 0.3503], ["O", 0.7343, 0.5147, 0.3133], ["O", 0.6686, 0.6334, 0.0972], ["Ti", 0.2288, 0.9462, 0.8027], ["O", 0.3142, 0.6341, 0.3273], ["Ti", 0.4289, 0.8058, 0.0654], ["O", 0.4581, 0.0574, 0.6225], ["O", 0.5291, 0.1769, 0.8183], ["O", 0.0848, 0.9905, 0.2657], ["O", 0.3973, 0.9599, 0.0315], ["O", 0.0274, 0.2403, 0.6935], ["Ti", 0.011, 0.5255, 0.6063], ["Ti", 0.7905, 0.3581, 0.0161], ["O", 0.8825, 0.9208, 0.3442], ["O", 0.7234, 0.7365, 0.8729], ["Ti", 0.9878, 0.5275, 0.8838], ["Ti", 0.3755, 0.4786, 0.3003], ["O", 0.7534, 0.1942, 0.9605], ["Ti", 0.5934, 0.4183, 0.7104], ["Zr", 0.4098, 0.7991, 0.36], ["O", 0.3588, 0.6072, 0.7666], ["Ti", 0.1153, 0.1533, 0.5987], ["O", 0.3154, 0.1036, 0.8369], ["O", 0.4492, 0.345, 0.6756], ["Ti", 0.089, 0.3429, 0.3709], ["Zr", 0.2178, 0.691, 0.6995], ["O", 0.0534, 0.8333, 0.1081], ["O", 0.5078, 0.7636, 0.2072], ["O", 0.8806, 0.155, 0.2875], ["O", 0.6721, 0.9893, 0.7287], ["Ti", 0.6761, 0.5948, 0.9434], ["Ti", 0.1326, 0.454, 0.1524], ["O", 0.2825, 0.5419, 0.5646], ["O", 0.2891, 0.4732, 0.1637], ["Ti", 0.1954, 0.6669, 0.4376], ["O", 0.9028, 0.6821, 0.2441], ["Ti", 0.0309, 0.8306, 0.9409], ["Ti", 0.8043, 0.296, 0.2792], ["O", 0.9053, 0.579, 0.4865], ["Ti", 0.3689, 0.1313, 0.0009], ["Ti", 0.3185, 0.3929, 0.5451], ["Ti", 0.569, 0.9395, 0.5949], ["O", 0.9214, 0.3718, 0.3723], ["O", 0.0822, 0.482, 0.0024], ["O", 0.6864, 0.9975, 0.2143], ["O", 0.863, 0.8762, 0.7085], ["Ti", 0.6816, 0.1382, 0.8225], ["O", 0.6285, 0.4181, 0.9973], ["O", 0.7092, 0.3148, 0.7601], ["Ti", 0.9034, 0.5446, 0.3362], ["O", 0.2926, 0.7697, 0.5122], ["O", 0.0733, 0.5202, 0.2961], ["O", 0.4534, 0.398, 0.4487], ["O", 0.3976, 0.2951, 0.0065], ["Ti", 0.5316, 0.3205, 0.0893], ["O", 0.0912, 0.6685, 0.5683], ["O", 0.1574, 0.9536, 0.9498], ["O", 0.6456, 0.4683, 0.5699], ["O", 0.8674, 0.394, 0.1484], ["O", 0.5442, 0.7979, 0.6599], ["O", 0.9253, 0.3299, 0.9077], ["O", 0.8967, 0.9138, 0.935], ["Zr", 0.2134, 0.9441, 0.1333], ["O", 0.2813, 0.7717, 0.0822], ["O", 0.5018, 0.398, 0.2239], ["O", 0.7222, 0.9881, 0.5112], ["O", 0.8303, 0.1374, 0.729], ["O", 0.978, 0.6797, 0.925]]}, "structure_after_r2scan": {"lattice_angstrom": [[11.48, 0.138, 0.019], [0.138, 10.994, 0.199], [0.019, 0.199, 11.401]], "sites_fractional": [["O", 0.6953, 0.2526, 0.15], ["Ti", 0.8877, 0.3002, 0.7585], ["Ti", 0.3994, 0.1779, 0.7098], ["O", 0.5453, 0.9122, 0.431], ["Ti", 0.6462, 0.6521, 0.2496], ["O", 0.1038, 0.7547, 0.3499], ["O", 0.8103, 0.5145, 0.9347], ["Ti", 0.6075, 0.4344, 0.4148], ["O", 0.2638, 0.2404, 0.6108], ["O", 0.9064, 0.4629, 0.7151], ["Ti", 0.7182, 0.9199, 0.3595], ["O", 0.4994, 0.7064, 0.9445], ["O", 0.5868, 0.5571, 0.7913], ["O", 0.1186, 0.8112, 0.8009], ["O", 0.3381, 0.8248, 0.7781], ["Ti", 0.7689, 0.8833, 0.8485], ["O", 0.0967, 0.5505, 0.7655], ["O", 0.1156, 0.3036, 0.2179], ["Ti", 0.9888, 0.0601, 0.368], ["O", 0.2528, 0.1223, 0.089], ["O", 0.2539, 0.3951, 0.3849], ["Ti", 0.9911, 0.8143, 0.2606], ["O", 0.681, 0.2913, 0.3867], ["O", 0.1733, 0.018, 0.6724], ["O", 0.0886, 0.4202, 0.5321], ["O", 0.9712, 0.0447, 0.5406], ["O", 0.0967, 0.1839, 0.4309], ["O", 0.3261, 0.9307, 0.2673], ["O", 0.6735, 0.9947, 0.9459], ["O", 0.5216, 0.1374, 0.0859], ["Ti", 0.4702, 0.7029, 0.7855], ["Ti", 0.8411, 0.0056, 0.6291], ["Ti", 0.6727, 0.0889, 0.0834], ["O", 0.7055, 0.7615, 0.3492], ["O", 0.5301, 0.5767, 0.3344], ["O", 0.7381, 0.5094, 0.3144], ["O", 0.6753, 0.6373, 0.0964], ["Ti", 0.2284, 0.9452, 0.8082], ["O", 0.3238, 0.6436, 0.3346], ["Ti", 0.4308, 0.8011, 0.0615], ["O", 0.4603, 0.0603, 0.6215], ["O", 0.5279, 0.18, 0.8154], ["O", 0.0816, 0.9896, 0.2619], ["O", 0.4002, 0.9572, 0.0169], ["O", 0.0251, 0.2368, 0.6947], ["Ti", 0.0101, 0.5351, 0.6035], ["Ti", 0.7875, 0.3542, 0.0154], ["O", 0.8879, 0.9154, 0.3541], ["O", 0.7173, 0.7366, 0.8696], ["Ti", 0.9798, 0.523, 0.8852], ["Ti", 0.3735, 0.4821, 0.2964], ["O", 0.7481, 0.1923, 0.9594], ["Ti", 0.5892, 0.4182, 0.7079], ["Zr", 0.4166, 0.8158, 0.3543], ["O", 0.3614, 0.5955, 0.7703], ["Ti", 0.1143, 0.1536, 0.5988], ["O", 0.3154, 0.1054, 0.8345], ["O", 0.4446, 0.3483, 0.6707], ["Ti", 0.0887, 0.3477, 0.3692], ["Zr", 0.2115, 0.6781, 0.7179], ["O", 0.0575, 0.8279, 0.11], ["O", 0.5134, 0.7726, 0.2034], ["O", 0.8804, 0.1532, 0.2941], ["O", 0.6722, 0.9867, 0.7297], ["Ti", 0.6678, 0.5936, 0.945], ["Ti", 0.1331, 0.4514, 0.1487], ["O", 0.2844, 0.5513, 0.5672], ["O", 0.2847, 0.4851, 0.1639], ["Ti", 0.2129, 0.681, 0.4503], ["O", 0.8961, 0.6875, 0.2408], ["Ti", 0.0283, 0.8318, 0.9472], ["Ti", 0.8019, 0.2985, 0.2796], ["O", 0.9089, 0.5897, 0.484], ["Ti", 0.3714, 0.1341, 0.995], ["Ti", 0.3182, 0.3951, 0.543], ["Ti", 0.5718, 0.9401, 0.5936], ["O", 0.9211, 0.3692, 0.3718], ["O", 0.0765, 0.473, 0.0014], ["O", 0.6965, 0.9916, 0.2146], ["O", 0.8678, 0.8721, 0.7143], ["Ti", 0.679, 0.1364, 0.8215], ["O", 0.6256, 0.421, 0.9989], ["O", 0.7092, 0.3169, 0.7602], ["Ti", 0.9016, 0.5477, 0.3363], ["O", 0.3008, 0.7967, 0.4997], ["O", 0.0634, 0.5157, 0.283], ["O", 0.4501, 0.3981, 0.4462], ["O", 0.401, 0.3017, 0.9988], ["Ti", 0.5288, 0.3181, 0.0883], ["O", 0.1001, 0.6789, 0.5767], ["O", 0.1531, 0.9582, 0.9512], ["O", 0.6401, 0.4673, 0.5657], ["O", 0.8647, 0.3883, 0.1448], ["O", 0.5397, 0.7956, 0.6585], ["O", 0.9218, 0.3251, 0.9066], ["O", 0.8957, 0.9182, 0.94], ["Zr", 0.2117, 0.9448, 0.131], ["O", 0.2857, 0.7704, 0.0912], ["O", 0.4914, 0.3883, 0.221], ["O", 0.7258, 0.9825, 0.5154], ["O", 0.8282, 0.1349, 0.7312], ["O", 0.9729, 0.679, 0.9242]]}, "run_times": ["r²SCAN and HSE06 on the channel's crystal in our DFT code (8 atoms): 8 s on 16 vCPUs (Intel Xeon).", "melt and quench of the insulator on the channel with PET-MAD, 10 runs (276 atoms): 709 to 1,585 s each on 16 vCPUs (AMD EPYC, Intel Xeon).", "r²SCAN relaxation of the stack in our DFT code, 10 runs (372 atoms): 201 to 613 s each on 16 vCPUs (AMD EPYC, Intel Xeon).", "melt, quench and vibrations of the glass with PET-MAD, on its energy's gradient, 6 runs (102 atoms): 3,658 to 3,861 s each on 4 vCPUs (AMD EPYC).", "r²SCAN relaxation of the glass in our DFT code, 6 runs (102 atoms): 208 to 464 s each on 16 vCPUs (AMD EPYC, Intel Xeon).", "levels of the glass in our DFT code, once with HSE06 and twice with dielectric-dependent PBE0, 6 runs (102 atoms): 257 to 1,268 s each on 16 vCPUs (AMD EPYC, Intel Xeon)."]}